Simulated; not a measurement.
{"formula": "CsCuF4", "space_group": "I4/mcm", "property": "dielectric response", "method": {"name": "r²SCAN perturbation theory, at 0 K", "program": "dft"}, "notes": ["Our six compounds of Cu had electronic permittivities 15 to 38% too high.", "The indices and the reflectance, at normal incidence, hold well below the gap and above the vibrations, and the polarisability is by Clausius and Mossotti's relation. A single permittivity is a mean over directions, and the single index and the reflectance follow from the mean electronic permittivity. The principal indices are listed lowest first, and the birefringence is their spread.", "Tensors have x along a and y in the plane of a and b, and a Born tensor is that of the atom at its site's listed position, with a row for each direction of the field.", "The listed frequencies are harmonic, at Γ and transverse, with each degenerate set given once, and a negative one is imaginary. Stability away from Γ wasn't calculated.", "The remaining notes are on the crystal's structure and ground state.", "A real form can lie above another if it is made at high pressure or temperature. DFT can also misrank two forms, as r²SCAN puts rutile above anatase, and hcp Co above bcc.", "In our tests on oxides and fluorides of Cu or Ag that is beyond divalent, the gap in r²SCAN was typically 45 to 65% narrower than HSE06's, which may itself be too wide."], "values": {"static_permittivity": null, "electronic_permittivity": 2.31, "ionic_permittivity": null, "refractive_index": 1.52, "principal_refractive_indices": [1.487, 1.487, 1.588], "birefringence": 0.101, "reflectance_below_the_gap": 0.043, "electronic_polarisability_Å3_per_formula_unit": 8.58, "static_permittivity_tensor": null, "electronic_permittivity_tensor": [[2.21, 0, 0], [0, 2.21, 0], [0, 0, 2.52]], "born_charges_e": [{"site": "Cs", "mean": 1.4, "tensor": [[1.29, 0, 0], [0, 1.29, 0], [0, 0, 1.63]]}, {"site": "Cu", "mean": 1.79, "tensor": [[1.64, 0.53, 0], [0.53, 1.64, 0], [0, 0, 2.09]]}, {"site": "F", "mean": -0.8, "tensor": [[-0.73, -0.13, -0.41], [-0.13, -0.73, -0.41], [-0.4, -0.4, -0.93]]}], "infrared_active_frequencies_cm-1": [48, 89, 100, 278, 293, 306, 672, 675], "permittivity_that_each_adds": null, "other_optical_frequencies_cm-1": [-50, 53, 69, 75, 104, 114, 134, 162, 182, 301, 303, 306, 523, 582, 583, 666], "highest_polar_longitudinal_frequency_cm-1": 711}, "structure": {"cell": {"a": 6.203, "c": 12.261}, "sites": [["Cs", "4a", 0, 0, 0.25], ["Cu", "4d", 0, 0.5, 0], ["F", "16l", 0.1415, 0.6415, 0.1005]], "relaxed_in": "r²SCAN", "starting_structure": "a calculated one from the Materials Project"}, "ground_state": {"method": "r²SCAN", "program": "dft", "energy_above_hull_meV_per_atom": 62, "magnetic_order": "none"}, "notes_on_the_results": {"notes": ["The static permittivity is too unsure to count as a result. A vibration at Γ is imaginary, at 50i cm⁻¹, so in r²SCAN the crystal would distort, unless zero-point motion or heat holds it. The ions' response holds only at a minimum. Moving the atoms along the vibration at 50i cm⁻¹ would lower the space group to C2/c or C2/m, or further, depending on how its components are combined. As calculated, the static permittivity would be 4.92 in the plane of a and b and 4.53 along c, with a mean of 4.79.", "The lowest optical vibration's kinetic energy is 95% F, and the highest one's 59% F and 41% Cu.", "The structure's symmetry forbids piezoelectricity.", "The remaining notes are on the crystal's structure and ground state.", "The crystal lies 62 meV per atom above another structure of this formula, one from our own calculations in space group P4/mmm."], "on_the_method": {"known_error": "In our tests against measurements, in r²SCAN, electronic permittivities under 5, in transition metals' compounds, were typically 10% off (4 crystals)."}}, "run_times": {"this_property": ["r²SCAN DFPT Γ-point phonons, permittivity and Born charges with their ground state (12 atoms, 75 k-points, further k-points of its own for the field's response): 35 s on 16 vCPUs (Intel Xeon)."]}}